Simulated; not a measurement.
{"formula": "Os", "space_group": "P6_3/mmc", "property": "sound speeds, the Debye temperature, and rough estimates of the thermal conductivity", "method": {"name": "Christoffel's equation for sound, starting from the crystal as relaxed in vdW-DF-cx", "program": "VASP 6.6.1", "run_in": "vdW-DF-cx", "by_quantity": ["Debye temperature, longitudinal speed of sound, transverse speed of sound: vdW-DF-cx, from the elastic constants"], "in_general": "The elastic constants, from strained cells in the ground state's own method, give the speeds and the Debye temperature. Cahill's model gives the conductivity of a glass, and Slack's formula a rough one for the crystal, with no scattering calculated and the anharmonicity guessed from Poisson's ratio. In our test on 51 measured crystals, with r²SCAN's elastic constants, Slack's was typically off by a factor of 2.6, either way. The ground state's own program gives the stresses. Our own scripts fit the elastic constants to them, and apply the published formulas."}, "structure": {"cell": {"a": 2.735, "c": 4.317}, "sites": [["Os", "2c", "1/3", "2/3", 0.25]], "relaxed_in": "vdW-DF-cx", "starting_structure": "a measured one from the Crystallography Open Database"}, "values": {"longitudinal_sound_speed_of_a_polycrystal_in_km/s": 5.95, "shear_sound_speed_of_a_polycrystal_in_km/s": 3.51, "Debye_mean_of_the_sound_speeds_in_km/s": 3.89, "highest_sound_speed_in_any_direction_in_km/s": 6.24, "lowest_sound_speed_in_any_direction_in_km/s": 3.46, "acoustic_impedance_of_a_polycrystal_in_MRayl": 134.5, "Debye_temperature_from_the_elastic_constants_in_K": 480, "least_lattice_thermal_conductivity_at_300_K_by_Cahill's_model_in_W/(m_K)": 1.07, "lattice_thermal_conductivity_at_300_K_by_Slack's_formula_in_W/(m_K)": null}, "notes_on_the_results": {"notes": ["Sound, from the elastic constants by VASP's vdW-DF-cx: in a polycrystal 5.95 km/s lengthwise and 3.51 in shear, from a bulk modulus of 430 GPa, a shear modulus of 278 GPa and a density of 22.60 g/cm³. Its acoustic impedance is 134.5 MRayl.", "The three waves' speeds in km/s are 5.89, 3.47 and 3.46 along a; 6.24, 3.46 and 3.46 along c. Over all directions they range from 3.46 to 6.24.", "Debye temperature: 480 K, from a mean speed of 3.89 km/s, which is over the single crystal's directions and weights the slowest waves most.", "Cahill's model gives 1.07 W/(m K) at 300 K for the conductivity that its lattice would have as a glass, which is roughly the least that it could have.", "In vdW-DF-cx it is a metal, whose electrons carry and scatter heat, so Slack's estimate is left out."]}, "run_times": {"this_calculation": ["The learned potential PET-OMat, finite-difference Hessian to precondition DFT's relaxation, 4 runs (2 atoms): 1 to 10 s each on 4 vCPUs (AMD EPYC), summing to 21 s.", "VASP, vdW-DF-cx relaxation in a fixed cell for the elastic constants, 4 runs (2 atoms, 17,100 k-points): from 68 s (1 step) to 9.9 min (2 steps) on 16 vCPUs, summing to 18 min.", "Together these used 5.0 vCPU-hours."]}}